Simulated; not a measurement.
{"formula": "Ag2ZnIn2S5", "space_group": "Cm", "property": "point defect", "of": {"defect": "Zn on In's site", "site": ["In", "2a", 0.8092, 0, 0.8003]}, "method": {"name": "r²SCAN supercell at one k-point, searched from several starting structures in PBEsol, corrected for its size, and set against HSE06's band edges", "program": "VASP 6.6.1, with our DFT code for the band edges and the permittivity, and pydefect 0.10.1 for the correction", "known_error": "This sort of defect wasn't checked systematically, but donors' levels deeper than 0.1 eV were 0.4 eV from measured ones on average, and anion vacancies' 0.6 eV; formation energies were 0.5 eV off for Schottky and Frenkel pairs, nearly all in halides, and a like calculation of neutral oxygen vacancies was 0.8 eV off."}, "notes": ["Only the nearest neighbours are listed, so longer bonds may be left out.", "The remaining notes are on the crystal's structure and ground state.", "r²SCAN puts Cu's and Ag's filled d levels too high, so such a compound's gap is typically 0.6 to 1.1 eV too narrow, and can close."], "caution": "Some of these results are doubtful; see the notes after them.", "values": {"host_band_gap_eV": 1.24, "stable_charges": [0, -1], "transition_levels": [{"charges": "0/-1", "above_valence_band_eV": 0.11, "below_conduction_band_eV": 1.13, "kind": "shallow acceptor"}], "formation_energy_with_fermi_level_at_valence_band_top_eV": {"0": 0.52, "-1": 0.63}, "formation_energy_with_fermi_level_in_mid_gap_eV": 0.01, "growth_for_these_energies": {"favours_the_defect": "most", "chemical_potentials_from_elements_at_0_K_eV": {"Zn": -1.93, "In": -2.06}, "in_equilibrium_with": ["the phases into which the crystal would decompose, in its place", "solid ZnS from the Materials Project", "solid AgInS₂ from the Materials Project", "solid AgS₂ (structure by analogy)", "solid Ag₂S from the Materials Project"]}, "opposite_growth": {"chemical_potentials_from_elements_at_0_K_eV": {"Zn": -1.28, "In": -0.93}, "in_equilibrium_with": ["the phases into which the crystal would decompose, in its place", "elemental Ag", "solid ZnS from the Materials Project", "solid AgInS₂ from the Materials Project", "solid AgIn₅S₈ from the Materials Project"], "adds_to_formation_energy_eV": 0.48}}, "structure": {"cell": {"a": 20.972, "b": 3.984, "c": 5.849, "beta": 106.12}, "sites": [["Ag", "2a", 0, 0, 0], ["Ag", "2a", 0.2118, 0, 0.206], ["Zn", "2a", 0.4117, 0, 0.4127], ["In", "2a", 0.6032, 0, 0.6118], ["In", "2a", 0.8092, 0, 0.8003], ["S", "2a", 0.1066, 0, 0.8678], ["S", "2a", 0.3167, 0, 0.067], ["S", "2a", 0.5033, 0, 0.2746], ["S", "2a", 0.7061, 0, 0.4747], ["S", "2a", 0.903, 0, 0.6209]], "relaxed_in": "r²SCAN", "starting_structure": "a calculated one, made by putting other elements into a structure from the Materials Project or the Crystallography Open Database and relaxing it with the learned potential PET-OMat"}, "ground_state": {"method": "r²SCAN", "program": "our DFT code", "energy_above_hull_meV_per_atom": 21, "magnetic_order": "none"}, "notes_on_the_results": {"notes": ["Charges from +1 to −1 were calculated, in a supercell of 50 atoms whose images lie 9.9 Å apart. There, at one mean-value k-point, away from Γ, VASP relaxed ten defect structures with PBEsol, and then, with r²SCAN, the best at each charge that the defect held. A relaxation stops, often at its first step in the second functional, once it is predicted to gain under 4 meV more in the first or 8 meV in the second, and that gain is counted. One that runs out of steps may have up to 50 meV left. The size correction (after Kumagai and Oba) uses a static permittivity of 9.2 to 10.2 by axis. Of two sites it is on the one that is lowest at a charge of −1, by 0.31 eV in PBEsol. Its other charges were started only there, and on another site its levels may differ.", "Aligned by the mean electrostatic potential, HSE06's valence-band top lies 0.47 eV below r²SCAN's, and its conduction-band bottom 0.18 eV above r²SCAN's, whose gap is 0.60 eV with the supercell's settings. Unless it is said below, a deep level stays put while those edges move, so its depth changes by that edge's shift.", "The level (0/−1) is shallow: no deeper state of its hole was found by a search that began in PBEsol, and a hydrogen-like model with a calculated band mass of 0.79 free-electron masses binds it by roughly 0.11 eV.", "At a charge of −1, it has 4 S at 2.32 to 2.38 Å, where In had 4 S at 2.45 to 2.51 Å.", "These energies put the crystal 21 meV per atom above its competing phases of other formulas, which is within the functional's error, so it is taken as level with them, which narrows the chemical potentials' range or fixes them.", "With the Fermi level at the valence-band top, the formation energy is 1.49 eV at a charge of +1. By these runs that charge is never stable, and in a larger cell the defect may not keep it.", "With the Fermi level less than 0.62 eV below the conduction-band bottom its energy is below zero, so it would form until it had pushed the Fermi level back."]}, "run_times": {"this_property": ["Our DFT code, r²SCAN single point (10 atoms, 40 k-points): 11 s on 4 vCPUs (Intel Xeon Platinum 8259CL).", "Our DFT code, HSE06 single point (10 atoms, 100 k-points): 4.2 min on 16 vCPUs (AMD EPYC).", "Our DFT code, r²SCAN single point with band energies (10 atoms, 100 k-points, bands at 4 k-points): 17 s on 4 vCPUs (AMD EPYC).", "Our DFT code, r²SCAN DFPT Γ-point phonons, permittivity and Born charges with their ground state (10 atoms, 160 k-points, further k-points of its own for the field's response): 12 min on 4 vCPUs (Intel Xeon Platinum 8124M).", "pydefect, finite-size charge corrections, 9 runs: 2 to 3 s each on 4 vCPUs, summing to 20 s.", "Its runs, timed or not, include those on the perfect crystal, and any on an element, but not those behind its hull of competing phases."]}}